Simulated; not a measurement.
{"formula": "Na2Ta4O11", "space_group": "R-3c", "property": "relaxed structure and ground state", "method": {"name": "optB88-vdW", "program": "VASP 6.6.1", "in_general": "The crystal is relaxed with density functional theory in VASP, a plane-wave PAW code, using optB88-vdW, a nonlocal van der Waals functional, with spin. DFT starts from a learned potential's guess (PET-MAD or PET-OMat) where that lies near the starting structure, and from the starting structure too where the guess goes far. A few collinear magnetic orders are tried wherever a moment survives, and the relaxation keeps the starting symmetry unless such an order lowers it. All this is at 0 K, for perfectly ordered crystals, without zero-point energy, spin–orbit coupling or a Hubbard U. VASP gives the energies, forces and stresses, and our own optimiser moves the atoms and the cell, with the stress corrected for the finite cutoff."}, "structure": {"cell": {"a": 6.244, "c": 36.891}, "sites": [["Na", "12c", 0, 0, 0.1663], ["Ta", "6b", 0, 0, 0], ["Ta", "18e", 0.3638, 0, 0.25], ["O", "12c", 0, 0, 0.094], ["O", "18e", 0.7513, 0, 0.25], ["O", "36f", 0.0304, 0.2778, 0.5306]], "relaxed_in": "optB88-vdW", "starting_structure": "a measured one from the Crystallography Open Database", "before_relaxation": {"space_group": "R-3c", "cell": {"a": 6.198, "c": 36.56}, "sites": [["Na", "12c", 0, 0, 0.1676], ["Ta", "6b", 0, 0, 0], ["Ta", "18e", 0.3661, 0, 0.25], ["O", "12c", 0, 0, 0.0939], ["O", "18e", 0.75, 0, 0.25], ["O", "36f", 0.0327, 0.2723, 0.5309]]}}, "values": {"volume_Å3_per_atom": 12.21, "density_g_per_cm3": 7.57, "formation_energy_eV_per_atom": -3.001, "band_gap_eV": 3.53, "least_direct_gap_eV": 3.61, "magnetic_order": "none"}, "measured": ["Measured at 293 K: a = 6.198 Å and c = 36.560 Å (Revue de Chimie Minerale 22, 817, 1985; COD 1518102). The relaxed volume is 2.4% larger. In the measured cell, the relaxed fractional coordinates put every atom within 0.05 Å of its measured place."], "notes_on_the_results": {"notes": ["Relaxed Na₂Ta₄O₁₁: space group R-3c, 34 atoms in the primitive cell, 12.21 Å³ per atom, 7.57 g/cm³", "Neighbours: Na has 7 O (3 at 2.47, 1 at 2.67 and 3 at 2.71 Å). Ta1 has 6 O at 2.00 Å [TaO₆ octahedron]. Ta2 has 7 O (6 at 1.98 to 2.03 and 1 at 2.42 Å) [TaO₇ pentagonal bipyramid]. O1 has 3 Ta at 2.03 Å and 1 Na at 2.67 Å. O2 has 3 Ta (2 at 2.01 and 1 at 2.42 Å, the nearest two 156° apart). O3 has 2 Ta at 1.98 and 2.00 Å (134° apart) and 2 Na at 2.47 and 2.71 Å. The shortest Ta–Ta distance is 3.45 Å, Na–Ta 3.60 Å and Na–Na 3.60 Å.", "Formation energy: −3.001 eV per atom, from bcc Na (space group Im-3m), bcc Ta (space group Im-3m) and O₂ molecules.", "Magnetism: no moments survive from a start with parallel spins.", "Band gap (optB88-vdW): 3.53 eV, indirect, from Γ to the zone-boundary point k = (0, 0.5, 1). The least direct gap is 3.61 eV, at the zone-boundary point k = (0, 0.5, 1). Here k is in the reciprocal axes of the conventional cell."]}, "run_times": {"this_calculation": ["The learned potential PET-MAD, first guess at the structure, which DFT may not use (34 atoms): 15 s on 4 vCPUs (AMD EPYC).", "VASP, optB88-vdW single point, 2 runs (34 atoms): 1.9 min (16 k-points, spin-polarised, light settings) and 2.6 min (50 k-points) on 32 vCPUs (AMD EPYC).", "The learned potential PET-OMat, finite-difference Hessian to precondition DFT's relaxation (34 atoms): 13 s on 4 vCPUs (Intel Xeon).", "VASP, optB88-vdW relaxation (34 atoms, 16 k-points, 3 steps): 2.7 min on 32 vCPUs (Intel Xeon).", "VASP, optB88-vdW single point with band energies (34 atoms, 32 k-points, bands at 72 k-points): 14 min on 32 vCPUs (AMD EPYC).", "Together these used 12 vCPU-hours."]}}